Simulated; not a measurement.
{"formula": "BiSbTeSe2", "space_group": "R3m", "property": "the electronic and static permittivities, Born charges and optical vibrations at Γ", "method": {"name": "the dielectric response, starting from the crystal as relaxed in r²SCAN+rVV10", "program": "our DFT code", "run_in": "r²SCAN+rVV10", "as_run": ["Our DFT code calculated the response to a field by perturbation theory in r²SCAN, and the vibrations at Γ from displacements in r²SCAN+rVV10, for the relaxed crystal."], "by_quantity": ["birefringence: r²SCAN, of the electrons alone, at long wavelengths; in size", "electronic permittivity: r²SCAN", "refractive index: r²SCAN, of the electrons alone, at long wavelengths"], "in_general": "Perturbation theory gives the electronic permittivity and, except in most magnets, the Born charges. Where it can't take the ground state's functional, another stands in. Harmonic vibrations give the ions' part. Against measurements, r²SCAN's electronic permittivity was typically 5% off (HSE06's 2%), at worst 31% high or 66% low, and the top frequency 3%. Across 120 crystals, r²SCAN's static permittivity was typically 4% off below 20, and 21% above. Our DFT code gives the electrons' response and force constants. A repeat uses VASP. Our own scripts take slopes where runs give only forces or Berry phases, impose symmetry and sum rules, find the modes, and apply Gonze and Lee's formulas.", "caveats": ["The real crystal has Bi and Sb mixed on one site, and Te and Se on another. This is an ordered model of it, with one element in each plane."]}, "notes": ["Our DFT code calculated the response to a field by perturbation theory in r²SCAN, and the vibrations at Γ from displacements in r²SCAN+rVV10, for the relaxed crystal."], "caution": "Some of these results are doubtful; see the notes after them.", "structure": {"cell": {"a": 4.174, "c": 29.811}, "sites": [["Bi", "3a", 0, 0, 0], ["Sb", "3a", 0, 0, 0.2084], ["Te", "3a", 0, 0, 0.817], ["Se", "3a", 0, 0, 0.3854], ["Se", "3a", 0, 0, 0.6035]], "relaxed_in": "r²SCAN+rVV10", "starting_structure": "a calculated one, made by putting other elements into a structure from the Materials Project or the Crystallography Open Database and relaxing it with the learned potential PET-OMat"}, "values": {"electronic_permittivity": "21.08 (in r²SCAN)", "static_permittivity": 76.5, "refractive_index": "4.592 (in r²SCAN)", "birefringence": "1.126 (in r²SCAN)", "lowest_optical_vibration_at_Γ_in_cm⁻¹": 42, "highest_vibration_at_Γ_without_the_longitudinal_shift_in_cm⁻¹": 187, "highest_vibration_at_Γ_with_the_longitudinal_shift_in_cm⁻¹": 189}, "notes_on_the_results": {"notes": ["Electronic permittivity ε∞, with the ions held: 24.37 in the plane of a and b and 14.52 along c, with a mean of 21.08. Well below the gap and above the vibrations, the mean gives a refractive index of 4.592, and the birefringence is 1.126, with the lower index for a field along c. In r²SCAN, whose gaps are usually too narrow, the least direct gap is only 0.58 eV, and spin–orbit coupling is left out, so the index and the figures that follow from it may be far off.", "Born charges in e, as means over directions: Bi +5.91 (principal values +2.91, +7.41 and +7.41), Sb +5.13 (principal values +2.44, +6.48 and +6.48), Te −2.22 (principal values −3.24, −3.24 and −0.19), Se1 −3.83 (principal values −4.94, −4.94 and −1.63), Se2 −4.99 (principal values −5.72, −5.72 and −3.54). For a shift and a field along c they are +2.91, +2.44, −0.19, −1.63 and −3.54.", "Static permittivity, with the ions free and the cell held: 105 in the plane of a and b and 18.9 along c, with a mean of 76.5. Of the 55.5 that the ions add to the mean, 53.9 comes from the vibration at 75 cm⁻¹ (kinetic energy 54% Se, 25% Sb and 17% Bi). The lowest vibration that adds 0.1 or more is at 71 cm⁻¹ (34% Te, 29% Bi, 22% Sb and 15% Se), and adds 0.15. The polar vibrations' mean frequency, weighted by what each adds and taken over inverse squares, is 76 cm⁻¹.", "Optical vibrations at Γ, without the longitudinal shift, in cm⁻¹: 42* (×2), 71*, 75* (×2), 123* (×2), 134* (×2), 142*, 165*, 187*. Those marked * are infrared-active. The lowest one's kinetic energy is 41% Bi, 30% Sb and 23% Te, and the highest one's 50% Sb, 31% Te and 14% Se. With the field that a long polar wave brings, the highest frequency in any direction is 189 cm⁻¹, and that vibration's kinetic energy is 57% Sb, 31% Te and 11% Se."], "on_the_method": {"caveats": ["In r²SCAN, whose gaps are usually too narrow, the least direct gap is only 0.58 eV, and spin–orbit coupling is left out, so the index and the figures that follow from it may be far off."]}}, "run_times": {"this_calculation": ["Our DFT code, r²SCAN+rVV10 finite-difference Γ-point phonons with their ground state (5 atoms, 338 k-points): 49 s on 16 vCPUs (Intel Xeon).", "Our DFT code, r²SCAN DFPT permittivity and Born charges with their ground state (5 atoms, 338 k-points, 1,352-point k-mesh for the density and further k-points of its own for the field's response): 99 s on 16 vCPUs (Intel Xeon).", "Together these used 39 vCPU-minutes."]}}